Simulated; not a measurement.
{"formula": "ZnAlPSe", "space_group": "R3m", "property": "piezoelectric response", "method": {"name": "r²SCAN, from the Berry phases and stresses of strained cells, the Born charges and the vibrations at Γ, at 0 K", "program": "dft", "known_error": "In our tests of r²SCAN on three crystals like wurtzite, d₃₃ was 2 to 20% from the measured one, and a soft crystal's coefficients, or those whose electrons' and atoms' parts largely cancel, can be much further off."}, "notes": ["The coefficients are the independent ones of one domain, in Voigt's notation, with x along a and y in the plane of a and b. e is for a held strain, and d for a free crystal.", "The remaining notes are on the crystal's structure and ground state.", "The gap in r²SCAN is typically 20 to 30% too narrow, by our tests."], "caution": "Some of these results are doubtful; see the notes after them.", "structure": {"cell": {"a": 3.924, "c": 19.337}, "sites": [["Zn", "3a", 0, 0, 0], ["Al", "3a", 0, 0, 0.4908], ["P", "3a", 0, 0, 0.1207], ["Se", "3a", 0, 0, 0.617]], "relaxed_in": "r²SCAN", "starting_structure": "a calculated one, made by putting other elements into a structure from the Materials Project or the Crystallography Open Database and relaxing it with the learned potential PET-OMat"}, "values": {"largest_longitudinal_e_C_per_m2": 0.13, "largest_longitudinal_d_pC_per_N": 0.9, "largest_shear_d_pC_per_N": 1.3, "size_of_hydrostatic_d_pC_per_N": 0.9, "largest_longitudinal_g_mV_m_per_N": 10.1, "largest_thickness_coupling_k2_percent": 0.1, "largest_shear_thickness_coupling_k2_percent": 0.1, "largest_clamped_film_e31f_C_per_m2": 0.01, "largest_harvesting_figure_GPa": 0.0, "e_C_per_m2": {"e15": 0.04, "e22": 0.01, "e31": 0.04, "e33": 0.13}, "d_pC_per_N": {"d15": 1.2, "d22": -0.1, "d31": 0.0, "d33": 0.9}, "elastic_constants_GPa": {"C11": 140, "C12": 50.0, "C13": 41.2, "C33": 152, "C44": 35.6, "C14": -12.7}}, "ground_state": {"method": "r²SCAN", "program": "dft", "energy_above_hull_meV_per_atom": 9, "magnetic_order": "none"}, "notes_on_the_results": {"notes": ["The longitudinal e is largest in size along c, at +0.13 C/m². Of that, −0.74 comes from the electrons with the atoms held, and +0.87 from the atoms' shifts, to which the vibration at 372 cm⁻¹ (55% Al and 42% P, by kinetic energy) gives +0.57.", "A plate's most nearly longitudinal thickness vibration has a coupling k² of up to 0.1%, with the plate's normal along c. Along it, the static permittivity with the cell held is 9.6, and the stiffness against stretching is 152 GPa. A shear thickness vibration's k² is up to 0.1%, with the normal along (x, y, z) = (0.00, −0.98, 0.21). Its motion is along (x, y, z) = (0.00, 0.04, 1.00), with an e of 0.05 C/m² in size and a stiffness at zero field of 40.6 GPa. The static permittivity along that normal is 9.4.", "In a film that its substrate holds in the plane, the transverse coefficient e₃₁,f, which is the charge on its faces for a stretch in the plane, is up to 0.01 C/m² in size, with the film's normal along (x, y, z) = (0.49, 0.74, 0.45). The harvesting figure e₃₁,f²/ε is under 0.1 GPa.", "In size, the largest longitudinal d is 0.9 pC/N, along c. The largest voltage coefficient g of a plate with electrodes on its faces, which is d over the free crystal's permittivity, both along its normal, is 10.1 mV m/N, along c. The largest shear coefficient of any cut is 1.3 pC/N in size, with the field along a, and the shear in a plane that contains the field. The hydrostatic coefficient, which is the polarisation that an equal pressure on all sides gives, is 0.9 pC/N in size. For a field along the polar axis, in whichever sense gives the larger result, the least of the three principal strain coefficients is 0.0 pC/N. That is no further from zero than its error of 0.8 pC/N, so its sign isn't settled.", "The electrons' and the atoms' parts largely cancel, so e and the figures that follow from it are rough."]}, "run_times": {"this_property": ["r²SCAN DFPT Γ-point phonons, permittivity and Born charges with their ground state (4 atoms, 196 k-points, 196-point k-mesh for the density and further k-points of its own for the field's response): 34 s on 4 vCPUs (AMD EPYC).", "r²SCAN single point with Berry-phase polarisation, 5 runs (4 atoms, 7×7×7 k-mesh): 10 to 17 s each on 4 vCPUs (AMD EPYC), summing to 71 s.", "Together these used 7.0 vCPU-minutes."]}}